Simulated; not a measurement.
{"reaction": "Ca(acac)2 → Ca(acac) + acac", "what": "Loss of acac from bis(acetylacetonato)calcium as a radical, in the gas", "ligands": {"acac": "acetylacetonato"}, "about": "Each species is calculated as one uncharged molecule in vacuum, in its lowest form found, whatever its form in a real solid, liquid or vapour. Molecules are chosen to fill series, and some have never been made.", "series": ["Loss of acac from M(acac)2 as a radical, in the gas", "Loss of X from CaX2 as a radical, in the gas"], "method": {"program": "The DFT code, in Gaussian basis sets, with all electrons and scalar relativity (X2C).", "structures": "Shapes, conformers and spins were searched with the learned potential OrbMol-v2. The lowest few of each spin were then relaxed in PBE0-D3(BJ), which also gave the harmonic vibrations. That used x2c-TZVPPall on C and H, and the energies' basis on other atoms.", "energies": "Single points on those structures, each with a search for lower electronic states, in x2c-TZVPPall (quadruple zeta from K on) with added diffuse functions, and with no counterpoise correction. Open shells are unrestricted, and so is a singlet where that lowers it. Each species has the spin that is lowest in ωB97M-V, which is the main method. ωB97M(2) is a double hybrid.", "CCSD(T)": "On restricted Hartree–Fock orbitals, in x2c-TZVPPall, plus MP2's change on going to x2c-QZVPPall with added diffuse functions. Hf to Hg instead have cc-pwCVTZ-PP and cc-pwCVQZ-PP, with core potentials. The valence is correlated, with any shells just under it, and the rest is frozen. It isn't extrapolated to a complete basis.", "thermal_terms": "An ideal gas at 1 bar, of rigid rotors with PBE0-D3(BJ)'s unscaled harmonic vibrations. The entropy of modes under about 100 cm⁻¹ is damped by Grimme's formula. Only one conformer counts, so entropies and free energies of floppy molecules are rough. All the methods share these terms, and the spin–orbit shift.", "charges_and_bond_orders": "Intrinsic charges and spin populations come from the DFT code's own form of intrinsic atomic orbitals, and bond orders are Wiberg–Mayer indices in similar orbitals.", "spin_orbit_coupling": "Only degenerate radicals' first-order lowering is counted, from their PBE0 orbitals, or for a free atom from the DFT code's built-in PBE atom."}, "check_against_measurements": "This reaction counts as unchecked, as the check had too few cases like it. On 36 measured main-group bond enthalpies (nearly all to H, halogens or alkyls, and none of them to Ga or In), ωB97M-V is off by a mean of 10 kJ/mol (3.1%), and passes the marks that were set beforehand.", "check_of_the_search": "Of 139 random reactions that were searched again, with 2.5 times the effort and other random starts, 0 of 263 species and 2 of 32 saddles came out over 4 kJ/mol lower. The largest fall in a barrier was 41 kJ/mol (13%). The reaction enthalpies moved by a mean of 0.1 kJ/mol (0.04%). That leaves out 1 whose repeat hadn't ended.", "products_less_reactants": {"enthalpy_at_298_K_kJ_per_mol": {"ωB97M-V": 520.2, "PBE0-D3(BJ)": 503.1, "r²SCAN-D4": 506.6, "ωB97M(2)": 507.4, "CCSD(T)": 515.2}, "agreement": "The 5 values agree on its sign. They span 17 kJ/mol, or 3% of ωB97M-V's.", "its_parts_kJ_per_mol": {"ωB97M-V electronic energy": 529.5, "spin–orbit shift": 0.0, "PBE0-D3(BJ) zero-point energy": -8.9, "heating to 298 K": -0.4}, "PBE0-D3(BJ)_entropy_at_298_K_J_per_mol_K": 202, "ωB97M-V_Gibbs_energy_at_1_bar_kJ_per_mol": {"298 K": 460, "500 K": 416, "700 K": 373}, "D3(BJ)_dispersion's_part_of_PBE0's_value_kJ_per_mol": 8.5}, "the_broken_bond_in_PBE0-D3(BJ)": {"ligand": "acac", "binds": "by 2 of its 2 possible donor atoms", "distances_Å": {"Ca–O": [2.22, 2.22]}, "sum_of_those_bonds'_orders": 0.33, "ligand's_intrinsic_charge_e": -0.91, "ligand's_Bader_charge_e": -0.83, "electronic_energy_to_part_the_unrelaxed_fragments_kJ_per_mol": 566, "their_relaxation_afterwards_kJ_per_mol": {"the rest": -2, "the ligand": -53}}, "ceilings_on_the_rate": {"method": "A rough ceiling, as no path was searched: the equilibrium constant, times the rate at which the two products would rejoin if every collision of hard spheres 5 Å across did so, and at most kT/h. A barrier to rejoining, a change of spin or the need to line up makes the real rate lower, perhaps by powers of ten. It's the forward rate alone, in the high-pressure limit, so a small molecule at a reactor's pressure can be far slower, and a surface far faster. The rates aren't checked against measurements, and an error of 10 kJ/mol changes one 8-fold at 300 °C. The methods share their entropies, whose error can be tenfold too, and isn't in the spread.", "200 °C": {"log10_of_the_rate_per_s": {"ωB97M-V": -36.9, "PBE0-D3(BJ)": -35.0, "r²SCAN-D4": -35.4, "ωB97M(2)": -35.5, "CCSD(T)": -36.4}, "spread_across_methods_in_powers_of_ten": 1.9, "in_ωB97M-V": {"set_by": "the products' parting", "ΔH_kJ_per_mol": 518, "log10_of_the_prefactor_of_exp(−ΔH/RT)_per_s": 20.3}}, "300 °C": {"log10_of_the_rate_per_s": {"ωB97M-V": -26.9, "PBE0-D3(BJ)": -25.3, "r²SCAN-D4": -25.6, "ωB97M(2)": -25.7, "CCSD(T)": -26.4}, "spread_across_methods_in_powers_of_ten": 1.6, "in_ωB97M-V": {"set_by": "the products' parting", "ΔH_kJ_per_mol": 517, "log10_of_the_prefactor_of_exp(−ΔH/RT)_per_s": 20.3}}, "400 °C": {"log10_of_the_rate_per_s": {"ωB97M-V": -19.8, "PBE0-D3(BJ)": -18.5, "r²SCAN-D4": -18.7, "ωB97M(2)": -18.8, "CCSD(T)": -19.4}, "spread_across_methods_in_powers_of_ten": 1.3, "in_ωB97M-V": {"set_by": "the products' parting", "ΔH_kJ_per_mol": 516, "log10_of_the_prefactor_of_exp(−ΔH/RT)_per_s": 20.2}}}, "species": [{"species": "Ca(acac)2", "name": "bis(acetylacetonato)calcium", "formula": "C10H14CaO4", "spin": "singlet", "starts_relaxed": {"by the learned potential": 32, "by DFT, until clearly higher": 2}, "in_PBE0-D3(BJ)": {"bonds_to_the_centre": [{"ligand": "acac", "count": 2, "binds": "by 2 of its 2 possible donor atoms", "distances_Å": {"Ca–O": [2.22, 2.22]}, "sum_of_those_bonds'_orders": 0.33, "ligand's_intrinsic_charge_e": -0.91}], "angles_degrees": {"O–Ca–O": [80, 126]}, "centre's_charge_e": {"intrinsic": 1.81, "Bader": 1.67}, "dipole_moment_D": 0.0, "highest_filled_level_eV": -6.45, "orbital_gap_eV": 5.26, "zero_point_energy_kJ_per_mol": 589.2, "entropy_at_298_K_J_per_mol_K": 569, "strongest_harmonic_infrared_bands_[cm⁻¹,km/mol]": [[443, 241], [1450, 541], [1513, 670], [1566, 815], [1650, 1375]], "atoms_Å": "Ca 0.000 0.000 0.000; C -2.533 2.264 3.012; C -1.929 1.076 2.319; O -1.151 1.328 1.357; C -2.262 -0.208 2.778; C -1.790 -1.417 2.246; C -2.256 -2.704 2.866; O -0.992 -1.525 1.273; H -3.089 2.855 2.282; H -1.729 2.900 3.390; H -3.192 1.988 3.833; H -2.943 -0.270 3.614; H -1.386 -3.268 3.209; H -2.939 -2.551 3.699; H -2.746 -3.310 2.101; C 4.321 0.284 -1.365; C 2.826 0.203 -1.493; O 2.178 0.135 -0.411; C 2.262 0.210 -2.777; C 0.892 0.142 -3.073; C 0.467 0.161 -4.514; O -0.035 0.064 -2.219; H 4.579 1.161 -0.768; H 4.678 -0.591 -0.817; H 4.827 0.339 -2.327; H 2.943 0.272 -3.614; H -0.203 1.009 -4.674; H 1.306 0.227 -5.203; H -0.108 -0.742 -4.726"}}, {"species": "Ca(acac)", "name": "(acetylacetonato)calcium", "formula": "C5H7CaO2", "spin": "doublet", "⟨S²⟩_in_ωB97M-V": 0.75, "starts_relaxed": {"by the learned potential": 24, "by DFT, until clearly higher": 1}, "in_PBE0-D3(BJ)": {"bonds_to_the_centre": [{"ligand": "acac", "count": 1, "binds": "by 2 of its 2 possible donor atoms", "distances_Å": {"Ca–O": [2.177, 2.177]}, "sum_of_those_bonds'_orders": 0.34, "ligand's_intrinsic_charge_e": -0.95}], "angles_degrees": {"O–Ca–O": [80]}, "centre's_charge_e": {"intrinsic": 0.95, "Bader": 0.84}, "centre's_intrinsic_spin_population": 0.95, "dipole_moment_D": 2.97, "highest_filled_level_eV": -3.43, "orbital_gap_eV": 1.93, "zero_point_energy_kJ_per_mol": 294.6, "entropy_at_298_K_J_per_mol_K": 398, "strongest_harmonic_infrared_bands_[cm⁻¹,km/mol]": [[1439, 198], [1473, 82], [1496, 72], [1571, 402], [1650, 680]], "atoms_Å": "Ca 0.000 0.000 0.000; C 2.709 3.481 0.908; C 2.232 2.253 0.190; O 1.157 1.738 0.617; C 2.982 1.759 -0.884; C 2.650 0.626 -1.638; C 3.549 0.211 -2.764; O 1.628 -0.096 -1.442; H 3.636 3.876 0.497; H 1.932 4.246 0.856; H 2.850 3.242 1.964; H 3.883 2.291 -1.152; H 4.409 0.867 -2.881; H 2.972 0.198 -3.692; H 3.891 -0.811 -2.589"}}, {"species": "acac", "name": "the neutral radical of the acetylacetonato ligand", "formula": "C5H7O2", "smiles": "CC(=O)C=C(C)[O]", "spin": "doublet", "⟨S²⟩_in_ωB97M-V": 0.77}], "run_times": ["search over shapes, conformers and spins, with the learned potential OrbMol-v2, 3 runs (14 to 29 atoms): 49 to 168 s each on 4 vCPUs (AMD EPYC).", "PBE0-D3(BJ) relaxations and vibrations, in the DFT code (29 atoms): 300 s on 16 vCPUs (AMD EPYC).", "single points in four functionals, with PBE0's charges and bond orders, in the DFT code (29 atoms): 166 s on 16 vCPUs (AMD EPYC).", "PBE0-D3(BJ) relaxations and vibrations, in the DFT code (15 atoms): 260 s on 8 vCPUs (AMD EPYC).", "single points in four functionals, with PBE0's charges and bond orders, in the DFT code (15 atoms): 381 s on 8 vCPUs (AMD EPYC).", "PBE0-D3(BJ) relaxations and vibrations, in the DFT code (14 atoms): 62 s on 4 vCPUs (AMD EPYC).", "single points in four functionals, with PBE0's charges and bond orders, in the DFT code (14 atoms): 60 s on 4 vCPUs (AMD EPYC).", "CCSD(T) in a triple-zeta basis, and MP2 in a quadruple-zeta one, in the DFT code (29 atoms): 45 s on one H200.", "CCSD(T) in a triple-zeta basis, and MP2 in a quadruple-zeta one, in the DFT code, 2 runs (14 to 15 atoms): 330 to 1,764 s each on 16 vCPUs (AMD EPYC).", "PBE0-D3(BJ) single points of the two unrelaxed fragments, in the DFT code (15 atoms): 20 s on 8 vCPUs (AMD EPYC)."]}